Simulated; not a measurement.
{"formula": "KAsSe2", "space_group": "Cc", "property": "relaxed structure and ground state", "method": {"name": "PBEsol", "program": "dft", "in_general": "The crystal is relaxed with density functional theory in a plane-wave PAW code, using PBEsol, a GGA functional, with spin. DFT starts from a learned potential's guess (PET-MAD or PET-OMat) where that lies near the starting structure, and from the starting structure too where the guess goes far. A few collinear magnetic orders are tried wherever a moment survives, and the relaxation keeps the starting symmetry unless such an order lowers it. All this is at 0 K, for perfectly ordered crystals, without zero-point energy, spin–orbit coupling, a Hubbard U or long-range dispersion forces.", "caveats": ["It is sometimes given in P1, a subgroup of this structure's Cc."]}, "values": {"volume_Å3_per_atom": 30.66, "density_g_per_cm3": 3.68, "formation_energy_eV_per_atom": -0.577, "band_gap_eV": 1.47, "least_direct_gap_eV": 1.57, "magnetic_order": "none"}, "structure": {"cell": {"a": 7.738, "b": 10.578, "c": 12.576, "beta": 107.64}, "sites": [["K", "4a", 0, 0.0153, 0], ["K", "4a", 0.0655, 0.2745, 0.7672], ["As", "4a", 0.0129, 0.4282, 0.4515], ["As", "4a", 0.0708, 0.3467, 0.1822], ["Se", "4a", 0.3048, 0.4932, 0.2082], ["Se", "4a", 0.3419, 0.221, 0.0097], ["Se", "4a", 0.3459, 0.0432, 0.751], ["Se", "4a", 0.3844, 0.1295, 0.4859]], "relaxed_in": "PBEsol", "starting_structure": "a calculated one from the Materials Project", "before_relaxation": {"space_group": "Cc", "cell": {"a": 7.836, "b": 10.796, "c": 12.763, "beta": 107.81}, "sites": [["K", "4a", 0, 0.014, 0], ["K", "4a", 0.0596, 0.2744, 0.7615], ["As", "4a", 0.0119, 0.4261, 0.4442], ["As", "4a", 0.0746, 0.3511, 0.1783], ["Se", "4a", 0.3071, 0.4932, 0.2112], ["Se", "4a", 0.3431, 0.2189, 0.0012], ["Se", "4a", 0.3488, 0.0459, 0.7471], ["Se", "4a", 0.3921, 0.1241, 0.4842]]}}, "measured": ["Measured at an unlisted temperature: a = 7.750 Å, b = 10.576 Å, c = 12.627 Å and β = 107.87° (Sheldrick and Häusler, Zeitschrift für anorganische und allgemeine Chemie 561, 139, 1988; COD 1540955). The relaxed volume is 0.4% smaller. In the measured cell, the relaxed fractional coordinates put every atom within 0.08 Å of its measured place."], "notes_on_the_results": {"notes": ["Relaxed KAsSe₂: space group Cc, 16 atoms in the primitive cell, 30.66 Å³ per atom, 3.68 g/cm³", "Neighbours: K1 has 7 Se at 3.36 to 3.85 Å and 1 As at 3.68 Å [2 more As at 4.13 to 4.24 Å]. K2 has 7 Se at 3.18 to 3.59 Å and 1 As at 3.87 Å [1 more As at 4.00 Å]. As1 and As2 have 3 Se at 2.32 to 2.48 Å and 1 K at 3.68 to 3.87 Å. Se1 and Se2 have 1 As at 2.32 to 2.33 Å and 4 K at 3.18 to 3.52 Å. Se3 and Se4 have 2 As at 2.44 to 2.48 Å (95 to 97° apart) and 3 K at 3.29 to 3.85 Å.", "Formation energy: −0.577 eV per atom, from bcc K (space group Im-3m), grey As (space group R-3m) and trigonal Se (space group P3_121).", "Magnetism: no moments survive from a start with parallel spins.", "Band gap (PBEsol): 1.47 eV, indirect, from a point near k = (0, 0.32, 0) to a point near k = (0.04, 1, −0.28). The least direct gap is 1.57 eV, at a point near k = (0.01, 0.98, −0.26). Here k is in the reciprocal axes of the conventional cell."]}, "run_times": {"this_calculation": ["The learned potential PET-MAD, first guess at the structure, which DFT may not use (16 atoms): 12 s on 4 vCPUs (Intel Xeon).", "PBEsol single point, 2 runs (16 atoms): 38 s (24 k-points, spin-polarised) and 44 s (75 k-points) on 4 vCPUs (Intel Xeon).", "PBEsol relaxation (16 atoms, 24 k-points, 10 steps): 56 s on 4 vCPUs (Intel Xeon).", "PBEsol single point with band energies, 2 runs (16 atoms, 24 k-points): 11 s (bands at 52 k-points) and 16 s (bands at 80 k-points) on 16 vCPUs (AMD EPYC).", "PBEsol single point with band energies (16 atoms, 24 k-points, bands at 25 k-points): 23 s on 4 vCPUs (AMD EPYC).", "Together these used 19 vCPU-minutes."]}}